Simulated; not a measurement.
{"formula": "Ca2La3Si3O13", "space_group": "P6_3/m", "property": "Bader charges", "method": {"name": "r²SCAN, with Bader's analysis of the density", "program": "our DFT code", "known_error": "In our tests on over 100 crystals, our DFT code's and VASP's mean charges of an element differed by 0.01 e in the median, and by about 0.3 e at most, in perchlorates, where our DFT code's match a calculation with all the electrons."}, "notes": ["Sites are numbered by element in the order of the structure's list, and are given only where an element's atoms differ by 0.05 e or more.", "A Bader charge is not an oxidation state: in a salt it's usually smaller, and in an alloy it also counts how the atoms share the space.", "Our own script averages the atoms' charges, and gives any maximum of the density on a bond between two like atoms of a non-metal or metalloid to those atoms.", "The remaining notes are on the crystal's structure and ground state.", "Where the moments lie on non-metals, the gap in r²SCAN can be far narrower than a hybrid functional's.", "r²SCAN can choose the wrong magnetic order, or give one to a crystal that really has none."], "caution": "The crystal's structure or ground state is in some doubt; see the notes after the results.", "values": {"mean_charges_e": {"Ca": 1.65, "La": 2.24, "Si": 3.3, "O": -1.53}, "charges_of_unlike_sites_e": {"O1": -0.87, "O2": -1.63, "O3": -1.59, "O4": -1.56}, "mean_basin_volumes_Å3": {"Ca": 12.1, "La": 18.4, "Si": 2.8, "O": 15.4}}, "structure": {"cell": {"a": 9.677, "c": 7.103}, "sites": [["Ca", "4f", "1/3", "2/3", 0.0023], ["La", "6h", 0.0144, 0.2669, 0.25], ["Si", "6h", 0.4008, 0.3701, 0.25], ["O", "2a", 0, 0, 0.25], ["O", "6h", 0.1598, 0.6674, 0.25], ["O", "6h", 0.5374, 0.1321, 0.25], ["O", "12i", 0.0876, 0.336, 0.5699]], "relaxed_in": "r²SCAN", "starting_structure": "a calculated one from the Alexandria database"}, "ground_state": {"method": "r²SCAN", "program": "our DFT code", "energy_above_hull_meV_per_atom": 57, "magnetic_order": "ferromagnetic", "kind_of_order_is_decided_in_this_method": false}, "notes_on_the_results": {"notes": ["The remaining notes are on the crystal's structure and ground state.", "The magnetic order is undecided, since the lowest states are too close to rank with confidence."]}, "run_times": {"this_property": ["Our DFT code, r²SCAN single point with Bader charges (42 atoms, 96 k-points, spin-polarised): 65 s on 16 vCPUs (AMD EPYC)."]}}